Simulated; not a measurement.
{"formula": "SrRhGa11", "space_group": "C2/m", "property": "Bader charges", "method": {"name": "r²SCAN, with Bader's analysis of the density", "program": "our DFT code", "known_error": "In our tests on over 100 crystals, our DFT code's and VASP's mean charges of an element differed by 0.01 e in the median, and by about 0.3 e at most, in perchlorates, where our DFT code's match a calculation with all the electrons."}, "notes": ["Sites are numbered by element in the order of the structure's list, and are given only where an element's atoms differ by 0.05 e or more.", "A Bader charge is not an oxidation state: in a salt it's usually smaller, and in an alloy it also counts how the atoms share the space.", "Our own script averages the atoms' charges, and gives any maximum of the density on a bond between two like atoms of a non-metal or metalloid to those atoms.", "Electrons between the atoms, as in an electride, count as an atom's unless the density has a maximum there."], "structure": {"cell": {"a": 5.152, "b": 12.232, "c": 8.007, "beta": 107.52}, "sites": [["Sr", "2a", 0, 0, 0], ["Rh", "2d", 0, 0.5, 0.5], ["Ga", "2c", 0, 0, 0.5], ["Ga", "4e", 0.25, 0.25, 0], ["Ga", "8j", 0.1277, 0.3855, 0.2469], ["Ga", "8j", 0.204, 0.1741, 0.3715]], "relaxed_in": "r²SCAN", "starting_structure": "a calculated one from the Alexandria database"}, "values": {"mean_charges_e": {"Sr": 1.37, "Rh": -0.86, "Ga": -0.05}, "charges_of_unlike_sites_e": {"Ga1": 0.07, "Ga2": -0.12, "Ga3": -0.14, "Ga4": 0.05}, "mean_basin_volumes_Å3": {"Sr": 19.7, "Rh": 19.1, "Ga": 18.3}}, "ground_state": {"method": "r²SCAN", "program": "our DFT code", "energy_above_hull_meV_per_atom": 141, "magnetic_order": "none"}, "run_times": {"this_property": ["Our DFT code, r²SCAN single point with Bader charges (13 atoms, 360 k-points): 31 s on 16 vCPUs (Intel Xeon)."]}}